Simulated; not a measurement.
{"formula": "GaV3O8", "space_group": "Cm", "property": "relaxed structure and formation energy", "method": {"name": "r²SCAN+U (U = 1 eV on V)", "program": "dft", "known_error": "On oxides and halides with a U in our tests, it missed measured formation enthalpies by 0.03 eV per atom and volumes by 1% on average. Its competing phases and elements may have used any of our builds. Put on one zero, their energies agreed within 0.13 meV per atom in nine of ten, but about one magnetic run in fifty ended in another state."}, "notes": ["A learned potential took the relaxation's first steps, and DFT finished it. No distortion of lower symmetry was looked for, except any that an order of spins or orbitals brings, so the crystal may be unstable against one.", "The hull is built from a list of measured and predicted phases of these elements, in the same method. Most of those were relaxed by a learned potential and then loosely by DFT, which in a few left the potential's cell as it was.", "The energies of the metals with a U, and of O₂, F₂ and Cl₂, each have a shift that is fitted to measured formation enthalpies.", "A label such as V1 counts that element's sites, in the structure's order.", "The formation energy is relative to α-Ga, V's fitted energy and O₂'s fitted energy.", "In our tests on six oxides and oxyhalides of Ti or V with one d electron, the gap in r²SCAN with a U was 0.1 to 0.7 eV too narrow in three, but about 0.8 too wide in the three whose measured gaps are only 0.1 to 0.2 eV.", "r²SCAN+U can choose the wrong magnetic order, or give one to a crystal that really has none.", "A U can give moments to a compound with one d electron that really has none, as it does the metal SrVO₃, and VO₂, whose ions really pair."], "caution": "Some of these results are doubtful; see the notes after them.", "structure": {"cell": {"a": 11.843, "b": 3.723, "c": 6.477, "beta": 106.95}, "sites": [["Ga", "2a", 0, 0, 0], ["V", "2a", 0.0914, 0, 0.5696], ["V", "2a", 0.3017, 0, 0.0346], ["V", "2a", 0.3971, 0, 0.6141], ["O", "2a", 0.0618, 0, 0.3034], ["O", "2a", 0.1511, 0, 0.9446], ["O", "2a", 0.2566, 0, 0.6487], ["O", "2a", 0.3377, 0, 0.3016], ["O", "2a", 0.4578, 0, 0.9492], ["O", "2a", 0.5629, 0, 0.6119], ["O", "2a", 0.8309, 0, 1.0017], ["O", "2a", 0.9412, 0, 0.6532]], "relaxed_in": "r²SCAN+U (U = 1 eV on V)", "before_relaxation": {"source": "a calculated one from the Alexandria database", "space_group": "Cm", "cell": {"a": 12.083, "b": 3.798, "c": 6.531, "beta": 106.94}, "sites": [["Ga", "2a", 0, 0, 0], ["V", "2a", 0.0903, 0, 0.5712], ["V", "2a", 0.3003, 0, 0.0233], ["V", "2a", 0.3974, 0, 0.6114], ["O", "2a", 0.0629, 0, 0.2999], ["O", "2a", 0.148, 0, 0.9332], ["O", "2a", 0.2579, 0, 0.652], ["O", "2a", 0.3346, 0, 0.2936], ["O", "2a", 0.457, 0, 0.9468], ["O", "2a", 0.5594, 0, 0.6063], ["O", "2a", 0.8299, 0, 0.9961], ["O", "2a", 0.9393, 0, 0.6489]]}}, "values": {"formation_energy_eV_per_atom": -2.33, "energy_above_hull_meV_per_atom": 32, "band_gap_eV": 0.66, "gap_is_direct": false, "least_direct_gap_eV": 0.75, "density_g_per_cm3": 4.26, "volume_Å3_per_atom": 11.38, "magnetic_order": "ferromagnetic", "kind_of_order_is_decided_in_this_method": false, "net_moment_μB_per_formula_unit": 2.0, "dimensions_of_bonding": 3, "is_polar": true, "nearest_neighbours_Å": {"V–O": 1.66, "Ga–O": 1.89}, "neighbours": {"Ga": "6 O at 1.89 to 2.15 Å [GaO₆ octahedron, uneven bonds, angles 78 to 100°]", "V1": "6 O (1 at 1.66, 4 at 1.87 to 2.01 and 1 at 2.32 Å) [VO₆ octahedron, uneven bonds, angles 75 to 110°]", "V2": "6 O (2 at 1.66 to 1.71, 3 at 1.92 to 2.08 and 1 at 2.40 Å, the nearest two 106° apart) [VO₆ octahedron, uneven bonds, angles 71 to 107°]", "V3": "6 O at 1.74 to 2.08 Å [VO₆ octahedron, uneven bonds, angles 77 to 102°]", "O1": "1 V at 1.66 Å and 1 Ga at 1.89 Å (V–O–Ga 170°)", "O2": "2 V at 1.71 and 2.32 Å and 1 Ga at 1.93 Å", "O3": "3 V (1 at 1.74, 1 at 1.87 and 1 at 2.40 Å, the nearest two 158° apart)", "O4": "2 V at 1.66 and 1.94 Å (174° apart)", "O5": "2 Ga at 1.93 Å and 2 V at 2.08 Å", "O6": "3 V (2 at 1.93 and 1 at 1.97 Å)", "O7": "2 V at 1.92 Å and 1 Ga at 2.01 Å", "O8": "3 V (2 at 1.93 and 1 at 2.01 Å) and 1 Ga at 2.15 Å"}, "shortest_distances_of_other_pairs_Å": {"V–V": 3.04, "Ga–V": 3.06, "Ga–Ga": 3.72}, "lowest_mixture_of_other_formulas": [{"formula": "GaVO4", "space_group": "Cmcm", "share_of_atoms": 0.5, "formation_energy_eV_per_atom": -2.26, "structure_is_by_analogy": true}, {"formula": "VO2", "space_group": "P2_1/c", "share_of_atoms": 0.5, "formation_energy_eV_per_atom": -2.465, "structure_is_from": "our own calculations"}], "energy_above_that_mixture_meV_per_atom": 32}, "notes_on_the_results": {"notes": ["Through its 6 O, Ga shares edges with 5 V, and corners with 2 Ga (Ga–O–Ga 149°) and 2 V. Through its 6 O, V1 shares edges with 1 Ga and 3 V, and corners with 1 Ga and 3 V (V–O–V 150 to 158°). Through its 6 O, V2 shares edges with 2 Ga and 2 V, and corners with 1 Ga and 3 V (V–O–V 153 to 174°). Through its 6 O, V3 shares edges with 2 Ga and 3 V, and corners with 4 V (V–O–V 149 to 174°).", "Another structure of this formula, one from Alexandria in space group Cm too, with much the same sites, lies 5 meV per atom below the crystal. That structure has a formation energy of −2.336 eV per atom and 11.3 Å³ per atom, and is listed with 12 atoms in its primitive cell. On its own mesh of k-points, that structure's gap is 0.7 eV in r²SCAN+U (a full calculation may find another magnetic order, and a gap that differs by about 1 eV).", "The magnetic order is undecided, since the lowest states are too close to rank with confidence.", "Occupations of the d shells' natural orbitals, out of 1 for each spin, with U = 1 eV on V: V1, majority 0.87, 0.34, 0.29 × 2, 0.28 and minority 0.30, 0.27, 0.23, 0.22, 0.12; V2, majority 0.39, 0.36, 0.34, 0.31, 0.27 and minority 0.35, 0.34, 0.29, 0.27, 0.23; V3, majority 0.92, 0.43, 0.35, 0.27, 0.23 and minority 0.30, 0.25, 0.17, 0.16, 0.09.", "The electrons with a U may settle in several states, and this is the lowest that a search found in this cell.", "The band gap is indirect, from the zone-boundary point k = (0, 0, 0.5) to the zone-boundary point k = (0.5, 0.5, −0.5). Both edges of the gap belong to the majority spin. The least direct gap within one spin lies at the zone-boundary point k = (0.5, 0.5, −0.5). Here k is in the reciprocal axes of the conventional cell."]}, "run_times": {"relaxation_and_ground_state": ["The learned potential PET-OMat, first guess at the structure, which DFT may not use (12 atoms): 14 s on 4 vCPUs (AMD EPYC).", "r²SCAN+U single point, 26 runs: from 9 s (12 atoms, 36 k-points, spin-polarised, light settings) to 2.8 min (48 atoms, 48 k-points, spin-polarised, light settings) on 4 vCPUs, summing to 15 min.", "r²SCAN+U single point (24 atoms, 60 k-points, spin-polarised, light settings): 13 s on 16 vCPUs (Intel Xeon 6975P-C).", "r²SCAN+U single point (24 atoms, 150 k-points, spin-polarised): 5 s on one H100 GPU.", "r²SCAN+U search for the lowest filling of the orbitals, 2 runs (12 atoms, spin-polarised, light settings): 9 s (30 k-points) and 22 s (16 k-points) on 4 vCPUs.", "r²SCAN+U relaxation (12 atoms, 128 k-points, spin-polarised, 8 steps): 59 s on 4 vCPUs (Intel Xeon 6975P-C).", "r²SCAN+U relaxation (24 atoms, 80 k-points, spin-polarised, 8 steps): 6 s on one H100 GPU.", "r²SCAN+U relaxation (12 atoms, 144 k-points, spin-polarised, 7 steps): 46 s on 16 vCPUs (Intel Xeon Platinum 8259CL).", "r²SCAN+U single point with band energies, 2 runs (12 atoms, 300 k-points, spin-polarised): 45 s (bands at 23 k-points) and 65 s (bands at 241 k-points) on 4 vCPUs.", "r²SCAN+U single point with band energies (12 atoms, 300 k-points, bands at 11 k-points, spin-polarised): 14 s on 16 vCPUs (Intel Xeon 6975P-C).", "Together these used 94 vCPU-minutes and 12 s of an H100."]}}